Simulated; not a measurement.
{"formula": "AgIrCl2F4", "space_group": "C2/m", "property": "orbital make-up of the electronic states", "method": {"name": "r²SCAN, with Löwdin's projections of the states", "program": "our DFT code", "known_error": "In our tests on 61 crystals, our DFT code and VASP agreed within 0.05 eV on a centre and 1 point on a share nine times in ten, but another choice of orbitals often changes a share by 10 to 60% of itself, and typically moves a centre by 0.1 eV, or by 0.3 for an early metal's d and 0.7 for a metal's p."}, "notes": ["Our DFT code projects the states on free atoms' orbitals, made orthogonal by Löwdin's method, and our own script averages over energy, so counts and shares are approximate.", "A shell's centre is the mean energy of the middle 80% of its filled states, over all its element's atoms, and its marks are the means around their 10% and 90% points. Its count includes its share of the bonds, so a formally empty shell has one too.", "What a shell has below the lowest energy that is counted, as in the 2s bands of N, O and F, is left out, so its count can be short.", "Energies are from the Fermi level, and states are counted down to −12 eV. A shell may have gaps between its marks, so its centre is a mean and needn't be a level. Weight in a distant band can pull a mark far out, and the centre too.", "Densities of states are of both spins, and are converged to about 5%, except beside narrow peaks and in dips. Those at the Fermi level are averaged over about 0.1 eV, so beside a steep edge they take in its tail.", "The rest of the states lies in shells that aren't named, such as most elements' outer s, or in no orbital, as between the atoms. Most metals' empty p shells aren't projected on, so their neighbours' counts and shares take in part of that weight.", "These states are calculated without spin–orbit coupling, which would split Ir 5d.", "The remaining notes are on the crystal's structure and ground state.", "Without a U, r²SCAN can turn an insulating oxide or halide with moments into a metal.", "The magnetic orders were compared without spin–orbit coupling, which is strong on Ir, and can change which is lowest.", "r²SCAN can give a metal moments that are too large, or that the real one lacks, and can choose the wrong order."], "caution": "The crystal's structure or ground state is in some doubt; see the notes after the results.", "values": {"filled_shells": {"Ag 4d": {"electrons_per_atom": 9.8, "centre_eV": -1.99, "lower_mark_eV": -3.8, "upper_mark_eV": -0.9}, "Ir 5d": {"electrons_per_atom": 6.4, "centre_eV": -4.19, "lower_mark_eV": -7.1, "upper_mark_eV": -0.5}, "Cl 3p": {"electrons_per_atom": 5.3, "centre_eV": -3.0, "lower_mark_eV": -5.8, "upper_mark_eV": -0.9}, "F 2p": {"electrons_per_atom": 5.5, "centre_eV": -4.41, "lower_mark_eV": -6.8, "upper_mark_eV": -2.1}}, "states_at_the_fermi_level_per_eV_per_atom": 0.38, "mean_states_per_eV_per_atom_in_ranges_from_the_fermi_level": {"−1.5 to 0 eV": 0.65, "−0.3 to 0 eV": 0.54, "0 to 0.3 eV": 0.33, "0 to 1.5 eV": 0.17}, "shares_at_the_fermi_level_percent": {"Ir 5d": 40, "Cl 3p": 28, "Ag 4d": 15, "F 2p": 15, "the rest": 3}, "states_at_the_fermi_level_per_eV_per_atom_of_its_element": {"Ag 4d": 0.46, "Ir 5d": 1.22, "Cl 3p": 0.42, "F 2p": 0.11}}, "structure": {"cell": {"a": 9.154, "b": 6.703, "c": 5.058, "beta": 118.6}, "sites": [["Ag", "2a", 0, 0, 0], ["Ir", "2d", 0, 0.5, 0.5], ["Cl", "4i", 0.2519, 0, 0.5087], ["F", "8j", 0.0809, 0.2966, 0.7997]], "relaxed_in": "r²SCAN", "starting_structure": "a calculated one, made by putting other elements into a structure from the Materials Project or the Crystallography Open Database and relaxing it with the learned potential PET-OMat"}, "ground_state": {"method": "r²SCAN", "program": "our DFT code", "energy_above_hull_meV_per_atom": 0, "magnetic_order": "ferromagnetic", "kind_of_order_is_decided_in_this_method": false}, "notes_on_the_results": {"notes": ["Within 1.5 eV of the Fermi level the density of states, per eV and atom and averaged over about 0.1 eV, is highest (0.92) at −1.00 eV. Within 1.5 eV of the Fermi level it is lowest (0.000) at +1.40 eV.", "The remaining notes are on the crystal's structure and ground state.", "The crystal's relaxation began in space group P-1 with 8 atoms in the primitive cell, and ended within 0.03 Å of the higher symmetry of space group C2/m.", "The magnetic order is undecided, since the lowest states are too close to rank with confidence."]}, "run_times": {"this_property": ["Our DFT code, r²SCAN single point with density of states (8 atoms, 392 k-points, 2,535-point k-mesh for the density of states, spin-polarised): 74 s on 16 vCPUs (AMD EPYC)."]}}